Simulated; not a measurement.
{"material": "amorphous Zr₇₁Ta₂₉ oxide", "family": "optical oxide films and glasses", "design": {"base": "Zr", "second": "Ta", "second_percent": 29, "third": null, "third_percent": 0, "fourth": null, "fourth_percent": 0}, "nominal_atomic_percent": {"O": 68.2, "Ta": 9.22, "Zr": 22.58}, "method": "One cell of this glass, which learned potentials quenched from the melt and DFT then relaxed. One cell's values scatter about the glass's. Springs kept the hot anions from pairing. So fast a quench leaves more disorder than a real glass has, and the composition may really crystallise or unmix. VASP then calculated the cells in r²SCAN+rVV10 at one k-point, without spin. A cell counts as relaxed if no force is over 0.15 eV/Å. A learned potential proposes how the ions follow a strain or a field, and directions in which it slides are pinned. That can leave one cell's modulus a fifth too high. The moduli are Voigt's averages, an upper bound. Neighbours are counted within 1.32 times the cation's usual distance to its three nearest anions, and their means are over the cations. The mean bond length averages each kind of bond's median. The formation energy is from the elements' crystals and molecules, whose runs had their own cutoff and k-meshes, with no correction. The electrons' responses are plain r²SCAN's. The spectrum is of independent electrons on a finer mesh, with the empty bands raised by HSE06's shift. Tauc's line is fitted where α is 30,000 to 200,000 per cm, and no gap is given where it ends well below the cells' lowest transitions. The index is at 633 nm, from ε∞ in a finite field, with that spectrum's dispersion.", "check_against_measurements": {"summary": "Against measurements on dense films and bulk glasses of oxides and oxynitrides, this method's mean error, and its root-mean-square error in a change, were: density 1% low and 5% (45 cases); Young's modulus 18% low and 21% (29 cases); index 1% high and 3% (34 cases); dielectric constant κ 3% low and 37% (76 cases); Tauc gap 13% low and 23% (31 cases, and 1 with no value). Over amorphous materials of all sorts, they were 1% high and 2% for 50 bond lengths, and 1% high and 13% for 53 coordination numbers. No formation energy or thermal conductivity was compared.", "properties": {"density": {"bar": "met", "least_change_taken_as_resolved": "12%"}, "Young's modulus": {"bar": "missed, with an error in a change of 21% (23% among films), against a bar of 11% and 64% for predicting no change", "least_change_taken_as_resolved": "26%"}, "refractive index": {"bar": "missed, with an error in a change of 4.1% among films, against a bar of 3.5% and 19% for predicting no change", "least_change_taken_as_resolved": "7%"}, "dielectric constant κ": {"bar": "missed, with an error in a change of 37% (45% among films), against a bar of 15% and 90% for predicting no change", "least_change_taken_as_resolved": "57%"}, "Tauc gap": {"bar": "missed, with an error in a change of 23%, against a bar of 9% and 39% for predicting no change", "least_change_taken_as_resolved": "26%"}, "mean bond length": {"bar": "missed, with an error in a change of 2.7% among films, against a bar of 2% and 22% for predicting no change", "least_change_taken_as_resolved": "4%"}, "mean coordination number": {"bar": "missed, with an error in a change of 13% (15% among films), against a bar of 10% and 69% for predicting no change", "least_change_taken_as_resolved": "17%"}}}, "known_limit": "In the comparison with measurements, five of nine films with much La or Zr had a calculated κ of 1.6 to 1.8 times the measured one, though two of LaLuO₃ had a third too little. So a rise in κ that comes from adding either may not be real.", "atoms_in_the_cell": {"O": 71, "Ta": 10, "Zr": 23}, "density_g_per_cm3": 6.426, "youngs_modulus_gpa": 97.843, "mean_coordination": 6.485, "mean_bond_length_angstrom": 2.099, "formation_energy_ev_per_atom": -3.434, "static_dielectric_constant": 24.529, "refractive_index": 2.19, "tauc_gap_ev": 4.759, "bulk_modulus_gpa": 118.712, "shear_modulus_gpa": 35.902, "electronic_dielectric_constant": 4.615, "hse06_gap_between_levels_at_gamma_ev": 4.578, "failures": [], "structure_from_the_learned_potential": {"cubic_cell_side_angstrom": 10.954, "positions_angstrom": {"O": [[6.718, 6.221, 8.913], [4.749, 2.735, 4.148], [4.742, 8.599, 6.19], [0.9, 1.247, 0.527], [0.865, 4.892, 8.578], [0.014, 3.662, 10.818], [4.6, 3.115, 6.643], [7.486, 3.589, 10.897], [0.136, 9.894, 9.912], [10.814, 7.726, 2.922], [7.318, 7.623, 6.557], [2.192, 5.845, 10.446], [1.981, 3.062, 3.507], [6.088, 5.517, 3.991], [4.735, 9.323, 1.864], [4.835, 5.262, 0.293], [4.442, 2.73, 9.422], [3.755, 4.946, 4.711], [4.212, 7.85, 10.65], [6.934, 9.359, 0.502], [9.329, 1.56, 0.054], [4.137, 5.722, 8.617], [3.325, 9.242, 4.282], [2.103, 5.176, 1.858], [5.134, 6.076, 6.24], [6.12, 8.763, 9.117], [9.705, 9.094, 5.512], [2.071, 8.076, 1.369], [7.32, 6.663, 0.985], [2.978, 10.395, 0.333], [5.833, 3.364, 1.897], [7.171, 4.584, 6.534], [9.587, 4.192, 6.945], [6.656, 0.67, 9.54], [5.119, 0.779, 0.709], [8.129, 4.8, 2.534], [9.29, 1.616, 5.715], [2.202, 7.081, 4.353], [1.952, 6.04, 6.719], [9.571, 10.202, 1.114], [8.25, 8.561, 2.858], [10.335, 6.806, 6.907], [9.908, 0.34, 3.766], [7.592, 10.334, 4.603], [3.265, 2.545, 1.035], [4.374, 6.585, 2.465], [9.74, 7.55, 0.335], [1.66, 0.45, 5.327], [6.115, 8.239, 4.018], [8.472, 1.726, 2.377], [9.165, 2.019, 8.458], [1.059, 9.011, 6.317], [8.955, 6.792, 4.514], [9.166, 5.612, 9.348], [1.553, 3.245, 6.181], [6.86, 3.136, 8.478], [0.242, 5.34, 4.839], [0.767, 7.46, 9.272], [10.506, 10.828, 7.664], [7.266, 2.85, 4.862], [10.299, 5.333, 1.41], [3.971, 0.595, 6.384], [3.164, 8.127, 8.018], [3.394, 0.828, 3.189], [8.856, 8.182, 8.651], [6.263, 0.721, 3.089], [1.665, 1.544, 8.964], [10.683, 2.686, 2.359], [0.849, 10.335, 2.296], [4.188, 0.052, 9.054], [6.92, 1.241, 6.824]], "Ta": [[3.308, 6.707, 0.837], [5.54, 4.242, 5.342], [10.38, 0.718, 1.887], [8.018, 1.19, 4.128], [2.344, 6.473, 8.512], [4.84, 1.854, 2.251], [0.502, 4.659, 6.715], [7.834, 2.015, 9.847], [8.046, 2.775, 6.783], [7.933, 8.36, 4.899]], "Zr": [[5.199, 1.456, 7.889], [7.631, 7.796, 10.241], [1.416, 3.277, 1.395], [3.068, 1.232, 10.381], [10.868, 0.969, 9.475], [10.647, 8.758, 8.091], [5.461, 4.485, 9.547], [3.011, 2.08, 5.098], [8.479, 6.072, 7.503], [10.836, 5.671, 10.344], [2.886, 9.972, 2.432], [4.42, 7.144, 4.58], [0.192, 7.476, 4.922], [10.734, 10.933, 5.657], [0.189, 8.902, 0.824], [6.565, 9.657, 2.525], [3.06, 9.731, 6.185], [5.032, 9.812, 10.613], [9.143, 3.596, 1.321], [5.272, 7.453, 7.785], [9.077, 6.713, 2.348], [6.116, 5.326, 1.989], [2.028, 5.091, 3.856]]}}, "structure_relaxed_by_dft": {"cubic_cell_side_angstrom": 10.923, "positions_angstrom": {"O": [[6.683, 6.182, 8.874], [4.672, 2.658, 4.185], [4.78, 8.605, 6.183], [0.919, 1.259, 0.474], [0.836, 4.944, 8.581], [10.838, 3.602, 10.727], [4.696, 3.198, 6.747], [7.444, 3.554, 10.904], [0.237, 10.015, 9.738], [10.883, 7.58, 3.104], [7.286, 7.595, 6.584], [2.146, 5.835, 10.416], [1.885, 3.129, 3.497], [6.089, 5.52, 3.996], [4.736, 9.284, 1.825], [4.87, 5.271, 0.276], [4.434, 2.694, 9.447], [3.74, 4.898, 4.663], [4.142, 7.827, 10.533], [6.93, 9.328, 0.495], [9.292, 1.504, 0.032], [4.067, 5.726, 8.601], [3.374, 9.234, 4.272], [2.194, 5.139, 1.796], [5.096, 6.043, 6.241], [6.117, 8.717, 9.103], [9.66, 9.063, 5.611], [2.091, 8.002, 1.392], [7.379, 6.667, 1.018], [2.904, 10.298, 0.299], [5.773, 3.37, 1.97], [7.179, 4.579, 6.494], [9.564, 4.18, 6.96], [6.595, 0.641, 9.525], [5.015, 0.785, 0.688], [8.149, 4.792, 2.549], [9.244, 1.657, 5.617], [2.278, 7.086, 4.45], [1.908, 6.045, 6.718], [9.603, 10.078, 0.933], [8.303, 8.523, 2.893], [10.298, 6.812, 6.958], [9.809, 0.264, 3.676], [7.556, 10.304, 4.606], [3.218, 2.57, 1.063], [4.38, 6.577, 2.461], [9.893, 7.464, 0.428], [1.612, 0.406, 5.212], [6.132, 8.211, 4.008], [8.377, 1.708, 2.323], [9.107, 2.045, 8.426], [1.068, 9.023, 6.319], [8.919, 6.731, 4.585], [9.101, 5.696, 9.387], [1.525, 3.142, 6.243], [6.846, 3.13, 8.464], [0.289, 5.284, 4.869], [0.761, 7.564, 9.329], [10.468, 10.912, 7.579], [7.164, 2.83, 4.845], [10.397, 5.203, 1.497], [3.905, 0.652, 6.369], [3.127, 8.151, 7.941], [3.291, 0.826, 3.134], [8.85, 8.271, 8.693], [6.202, 0.683, 3.046], [1.716, 1.655, 8.908], [10.628, 2.56, 2.327], [0.846, 10.263, 2.188], [4.14, 0.025, 9.015], [6.906, 1.225, 6.817]], "Ta": [[3.345, 6.645, 0.815], [5.505, 4.204, 5.32], [10.327, 0.62, 1.807], [7.936, 1.178, 4.079], [2.299, 6.519, 8.512], [4.765, 1.849, 2.257], [0.516, 4.608, 6.714], [7.779, 1.99, 9.833], [8.011, 2.78, 6.753], [7.927, 8.314, 4.923]], "Zr": [[5.17, 1.448, 7.865], [7.624, 7.756, 10.208], [1.349, 3.276, 1.391], [3.04, 1.22, 10.386], [10.862, 1.138, 9.379], [10.602, 8.842, 8.033], [5.413, 4.459, 9.462], [2.869, 2.039, 5.007], [8.445, 6.048, 7.491], [10.802, 5.667, 10.362], [2.878, 9.868, 2.421], [4.451, 7.121, 4.585], [0.248, 7.425, 5.052], [10.648, 10.923, 5.583], [0.359, 8.921, 0.535], [6.582, 9.589, 2.501], [3.08, 9.713, 6.188], [5.005, 9.78, 10.561], [9.101, 3.537, 1.334], [5.239, 7.439, 7.77], [9.186, 6.684, 2.407], [6.155, 5.322, 1.996], [2.046, 5.175, 3.777]]}}, "run_times": ["melt and quench on the learned potential PET-MAD-S 1.6 (with VASP's single points, to correct its pressure), 6 runs (97 to 104 atoms): 4,891 to 10,771 s each on 4 vCPUs (AMD EPYC).", "r²SCAN+rVV10 relaxation in VASP, 6 runs (97 to 104 atoms): 375 to 1,068 s each on 16 vCPUs (AMD EPYC, Intel Xeon).", "r²SCAN response to a field in VASP, 4 runs (97 to 104 atoms): 1,674 to 2,140 s each on 16 vCPUs (AMD EPYC).", "r²SCAN+rVV10 force constants in VASP, 4 runs (97 to 104 atoms): 535 to 823 s each on 16 vCPUs (AMD EPYC, Intel Xeon).", "r²SCAN+rVV10 elastic constants in VASP, 6 runs (97 to 104 atoms): 705 to 1,504 s each on 16 vCPUs (AMD EPYC).", "HSE06 levels in VASP, 4 runs (97 to 104 atoms): 216 to 280 s each on 16 vCPUs (AMD EPYC, Intel Xeon).", "r²SCAN optical spectrum in VASP, 4 runs (97 to 104 atoms): 777 to 1,020 s each on 16 vCPUs (AMD EPYC)."]}